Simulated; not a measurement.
{"formula": "Cs3Li2I5", "space_group": "Imm2", "property": "electric field gradients and quadrupole couplings", "method": {"name": "r²SCAN+rVV10", "program": "dft", "known_error": "In our tests on 74 crystals, 83 quadrupole couplings of various elements lay typically 10% from the measured ones, and within 25% four times in five, though small ones can be far off."}, "notes": ["The gradients are for atoms at rest. Vzz is the tensor's principal value of largest size. A coupling is the size of eQVzz/h, for the isotope's tabulated quadrupole moment Q (Stone, IAEA, INDC(NDS)-0833, 2021). A site's number counts its element's sites in the structure's order.", "Spin–orbit coupling is left out, which can move the gradients at and beside I. In our tests it moved some heavy elements' by next to nothing, and Bi's in Bi₂Se₃ by over half.", "The remaining notes are on the crystal's structure and ground state.", "The gap of a halide in r²SCAN+rVV10 is typically 25 to 35% too narrow, by our tests.", "With spin–orbit coupling a gap in r²SCAN+rVV10 is usually too narrow, so it needn't be nearer the real one than the gap without."], "caution": "Some of these results are doubtful; see the notes after them.", "structure": {"cell": {"a": 4.644, "b": 27.165, "c": 6.468}, "sites": [["Cs", "2a", 0, 0, 0], ["Cs", "4d", 0, 0.1179, 0.4985], ["Li", "4d", 0, 0.2836, 0.4574], ["I", "2b", 0, 0.5, 0.0008], ["I", "4d", 0, 0.2699, 0.0269], ["I", "4d", 0, 0.384, 0.5038]], "relaxed_in": "r²SCAN+rVV10", "starting_structure": "a calculated one from the Open Quantum Materials Database"}, "values": {"sites": {"Cs1": {"Vzz_1e21_V_per_m2": 0.65, "asymmetry": 0.14, "isotope": "133Cs", "quadrupole_coupling_size_MHz": 0.054, "highest_NQR_line_MHz": 0.012}, "Cs2": {"Vzz_1e21_V_per_m2": -0.43, "asymmetry": 0.28, "isotope": "133Cs", "quadrupole_coupling_size_MHz": 0.036, "highest_NQR_line_MHz": 0.008}, "Li": {"Vzz_1e21_V_per_m2": 0.037, "asymmetry": 0.96, "isotope": "7Li", "quadrupole_coupling_size_MHz": 0.035, "highest_NQR_line_MHz": 0.02}, "I1": {"Vzz_1e21_V_per_m2": -1.16, "asymmetry": 0.87, "Vzz_axis": "along b", "isotope": "127I", "quadrupole_coupling_size_MHz": 19.3, "highest_NQR_line_MHz": 5.22}, "I2": {"Vzz_1e21_V_per_m2": -5.96, "asymmetry": 0.58, "Vzz_axis": "at 85° to its shortest bond (to Li)", "isotope": "127I", "quadrupole_coupling_size_MHz": 99.1, "highest_NQR_line_MHz": 28.1}, "I3": {"Vzz_1e21_V_per_m2": 6.03, "asymmetry": 0.2, "Vzz_axis": "towards a neighbouring Li", "isotope": "127I", "quadrupole_coupling_size_MHz": 100, "highest_NQR_line_MHz": 29.8}}}, "ground_state": {"method": "r²SCAN+rVV10", "program": "dft", "energy_above_hull_meV_per_atom": 1, "magnetic_order": "none"}, "notes_on_the_results": {"notes": ["By Löwdin's projections, I1's p orbital along the axis of Vzz holds 1.79 electrons, and the two across it 1.79 each on average; I2's p orbital along the axis of Vzz holds 1.89 electrons, and the two across it 1.85 each on average; I3's p orbital along the axis of Vzz holds 1.82 electrons, and the two across it 1.82 each on average. These counts move charge from anions to cations, so they compare only between sites with like neighbours, and to about 0.03 electron. In our tests an imbalance of under 0.2 electron followed the gradient poorly.", "Where the asymmetry is near 1, Vzz's sign and axis say little."]}, "run_times": {"this_property": ["r²SCAN+rVV10 single point with electric field gradients (10 atoms, 96 k-points): 76 s on 4 vCPUs (Intel Xeon).", "r²SCAN+rVV10 single point (10 atoms, 96 k-points): 65 s on 4 vCPUs (Intel Xeon).", "Together these used 9.4 vCPU-minutes."]}}